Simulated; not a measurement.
{"material": "amorphous SiO₂/largely crystalline HfO₂ with an oxide layer of 75% In and 25% La", "family": "dipole layers between amorphous silica and largely crystalline hafnia", "design": {"dopant": "La", "codopant": "In", "share": 75}, "added_cations_1e14_per_cm2": {"In": 5.44, "La": 1.81}, "method": "Learned potentials made this structure. NEP89 quenched the two films, and PET-MAD relaxed them, and then, with every mass set to 25 u, melted the middle of the stack at 5000 K, held it at 3200 K for 4.5 ps, cooled it to 1400 K in 9 ps and then to 100 K, and relaxed it. r²SCAN at 500 eV (PAW, Γ point, dipole correction) then relaxed it for up to 12 steps, towards 0.12 eV/Å. Atoms tagged 0 stayed where the potentials put them, and those tagged 2 moved as one body. The undoped stacks' and crystalline oxides' values were calculated beforehand in the DFT code, with the same PAW files. A threshold shift is the vacuum step of a blank, which is the same stack with a layer of HfO₂, less this stack's.", "check_against_measurements": "This method missed its check: for six elements, differences between mean shifts were 0.32 V off, where 0.25 was allowed and predicting no change gives 0.44. That supports a large change's direction, and not its size. The other quantities are unchecked. No measured shift was compared for In.", "limits": "There is no silicon channel, gate metal or fixed charge, and the layer was put at the interface by hand. The potentials have no explicit long-range electrostatics. PET-MAD's energies favour large dipoles more than r²SCAN's do, so it probably exaggerates differences between layers. The slab's free faces can set its gap. The melt's height is fixed by an assumed volume for each oxide, which the added thickness mostly repeats.", "note": "This is one small glass. Its step scatters from glass to glass by 0.6 to 1.2 V, depending on the layer, so only the mean of many is a prediction. A state's shares are as the DFT code divides it among the atoms, and another division would give other shares.", "zero_of_the_shifts": "The blank only adds HfO₂ to HfO₂, which should shift nothing, yet its vacuum step lies 0.26 ± 0.05 V from that of the stack with no layer, for an unknown cause. So the zero of these shifts is unsure by about that much, and those from the blank were mostly more negative than the measured ones. This layer's mean shift is negative from the blank and positive from the stack with no layer, so the calculation doesn't show which way it moves a threshold.", "threshold_shift_of_all_cells_V": {"mean": -0.252, "standard_error": 0.069, "cells": 127, "mean_from_the_stack_with_no_layer": 0.016}, "r2SCAN": {"vacuum_step_hafnia_less_silica_eV": -0.976, "slab_gap_eV": 2.616, "highest_filled_state_shares": {"O": 0.95, "Si": 0.0, "Hf": 0.05, "In": 0.0, "La": 0.0}, "lowest_empty_state_shares": {"O": 0.55, "Si": 0.03, "Hf": 0.02, "In": 0.39, "La": 0.01}, "threshold_shift_V": -0.8, "largest_force_left_eV_per_angstrom": 0.068, "dopants": {"In": {"effective_coordination_number": 4.23, "oxygen_bond_angstrom": 2.081, "share_of_its_oxygens_on_Si": 0.47, "share_of_its_oxygens_on_Hf": 0.47}, "La": {"effective_coordination_number": 6.04, "oxygen_bond_angstrom": 2.471, "share_of_its_oxygens_on_Si": 0.64, "share_of_its_oxygens_on_Hf": 0.5}}, "Si_O_Si_bridges": 38, "oxygens_on_one_Si": 20, "O_O_bonds": 0}, "structure_from_the_learned_potentials": {"cell_angstrom": [10.5, 10.5, 30.0], "elements": "O O Si O Si Si Si O O O O Si O O O O O O O Si O Si O Si O Si Si O O Si O Si O O O O O Si O O Si O Si Si O O Si O O O O Si Si O O O Si O Si O O O O O O O O Si O Si Si O O O O O Hf O O Hf Hf Hf O O Hf O O O O O Hf O O Hf Hf Hf Hf O O O O O Hf O Hf O O O Hf O O O O O O O Hf Hf Hf Hf Hf O Hf Hf O O O O O O Hf O O Hf O O O Hf O O Hf O O O In O O O In O O O O O O O In La In In In O La O", "tags": "10101110010010010110101010010010010000111011101000000100111001110110001011212111111121122221121212111121122121122222111111212111111121111221111111111111111111111111", "positions_angstrom": [[3.467, 1.424, 10.326], [4.858, 1.587, 7.865], [4.879, 6.752, 9.785], [4.294, 5.002, 6.943], [6.516, 3.85, 12.477], [2.446, 1.998, 11.49], [7.706, 1.128, 17.166], [9.667, 4.363, 6.347], [8.791, 8.791, 8.491], [0.506, 8.93, 12.161], [9.619, 6.216, 8.011], [8.195, 3.984, 6.968], [4.252, 0.944, 16.315], [8.882, 0.385, 5.396], [7.023, 5.058, 6.612], [7.106, 4.301, 11.012], [2.601, 3.229, 6.131], [2.614, 3.598, 11.525], [9.285, 2.875, 10.803], [2.325, 1.642, 6.232], [2.969, 5.664, 13.154], [7.65, 1.052, 6.242], [1.837, 9.501, 15.502], [9.894, 7.629, 8.747], [5.273, 3.49, 16.579], [5.708, 5.776, 7.2], [1.197, 8.036, 6.471], [9.659, 0.28, 15.172], [0.794, 8.129, 8.069], [0.125, 5.529, 6.917], [5.467, 7.777, 10.874], [8.999, 10.402, 8.496], [2.305, 1.253, 7.835], [6.924, 9.747, 12.855], [0.942, 1.291, 5.49], [7.701, 0.554, 7.794], [5.988, 5.991, 8.787], [3.509, 1.893, 8.742], [7.629, 9.979, 17.105], [5.95, 6.77, 14.188], [3.581, 4.84, 11.898], [0.524, 9.231, 5.619], [8.521, 8.607, 16.844], [3.969, 2.51, 16.561], [6.754, 2.305, 12.855], [8.339, 3.732, 8.565], [2.031, 2.304, 14.379], [3.242, 3.494, 8.752], [4.696, 9.592, 7.308], [5.389, 7.23, 6.538], [7.774, 2.646, 6.189], [4.857, 0.524, 6.607], [4.173, 8.086, 7.216], [6.926, 1.92, 9.976], [3.883, 7.493, 8.709], [3.593, 0.827, 5.623], [7.872, 3.234, 10.028], [3.301, 3.067, 15.116], [10.218, 7.492, 11.876], [1.544, 5.079, 7.577], [6.196, 0.616, 5.708], [0.988, 1.48, 11.033], [4.945, 4.242, 12.585], [9.921, 7.445, 10.311], [0.556, 6.672, 5.85], [9.272, 0.345, 10.023], [7.324, 4.51, 13.694], [10.387, 0.167, 5.976], [2.803, 8.039, 6.355], [2.924, 4.26, 7.346], [9.898, 1.403, 11.097], [10.269, 0.291, 7.586], [5.304, 3.054, 20.756], [8.709, 0.858, 21.763], [6.24, 4.494, 22.78], [6.464, 1.49, 18.24], [1.966, 6.24, 23.757], [3.615, 7.473, 16.294], [0.774, 8.138, 20.493], [1.6, 6.336, 20.125], [4.078, 7.185, 18.326], [0.482, 0.184, 16.788], [7.59, 4.269, 18.216], [8.654, 8.037, 21.822], [9.651, 0.992, 23.535], [0.056, 3.255, 19.664], [4.982, 8.968, 17.795], [6.239, 0.994, 22.788], [8.437, 2.741, 23.882], [3.295, 7.992, 23.718], [7.128, 6.246, 22.162], [0.963, 1.055, 20.83], [0.81, 7.444, 14.52], [1.966, 9.738, 23.761], [4.244, 7.984, 21.925], [7.129, 2.743, 22.162], [2.1, 2.537, 19.694], [8.435, 6.236, 23.877], [5.031, 5.506, 18.356], [7.965, 2.664, 20.271], [9.199, 1.394, 17.776], [2.609, 1.445, 13.049], [9.652, 4.492, 23.522], [3.339, 2.85, 18.011], [5.821, 3.652, 18.569], [3.291, 0.99, 23.708], [0.214, 2.734, 22.819], [2.218, 9.322, 17.799], [7.129, 9.744, 22.165], [8.644, 4.496, 21.816], [2.721, 6.318, 21.931], [8.434, 9.738, 23.888], [0.213, 6.239, 22.821], [0.213, 9.738, 22.83], [6.238, 7.994, 22.789], [0.926, 4.487, 24.595], [4.128, 4.527, 21.792], [4.126, 0.939, 21.855], [3.747, 9.571, 16.209], [8.842, 4.55, 19.742], [1.465, 7.494, 16.446], [7.548, 9.506, 20.152], [9.651, 7.992, 23.531], [9.156, 8.003, 19.835], [3.293, 4.494, 23.707], [3.365, 7.934, 20.03], [0.926, 3.329, 13.809], [10.073, 9.865, 19.32], [1.408, 1.522, 15.61], [3.427, 0.842, 19.933], [0.916, 5.409, 14.045], [5.223, 9.758, 21.169], [0.925, 0.992, 24.604], [9.665, 1.357, 19.876], [2.794, 9.744, 21.894], [3.964, 9.109, 14.005], [2.704, 4.52, 20.184], [1.965, 2.739, 23.755], [0.924, 7.986, 24.602], [10.196, 8.672, 16.876], [1.694, 9.892, 19.846], [5.148, 6.246, 21.313], [10.207, 6.067, 19.533], [2.905, 2.672, 21.879], [1.985, 8.908, 13.508], [0.434, 6.119, 12.229], [2.119, 6.556, 18.218], [7.733, 6.258, 20.265], [7.033, 0.748, 11.573], [9.598, 5.117, 14.816], [3.948, 5.671, 10.581], [8.195, 7.649, 18.065], [1.97, 5.589, 15.758], [7.464, 1.908, 15.818], [1.2, 1.146, 18.415], [9.189, 0.906, 12.477], [8.042, 6.36, 14.272], [8.905, 2.706, 14.398], [5.516, 8.236, 12.858], [5.911, 10.184, 19.119], [8.878, 9.555, 13.763], [8.823, 7.675, 12.741], [4.345, 5.386, 15.172], [8.141, 8.166, 15.332]]}, "structure_after_r2SCAN": {"cell_angstrom": [10.5, 10.5, 30.0], "elements": "O O Si O Si Si Si O O O O Si O O O O O O O Si O Si O Si O Si Si O O Si O Si O O O O O Si O O Si O Si Si O O Si O O O O Si Si O O O Si O Si O O O O O O O O Si O Si Si O O O O O Hf O O Hf Hf Hf O O Hf O O O O O Hf O O Hf Hf Hf Hf O O O O O Hf O Hf O O O Hf O O O O O O O Hf Hf Hf Hf Hf O Hf Hf O O O O O O Hf O O Hf O O O Hf O O Hf O O O In O O O In O O O O O O O In La In In In O La O", "tags": "10101110010010010110101010010010010000111011101000000100111001110110001011212111111121122221121212111121122121122222111111212111111121111221111111111111111111111111", "positions_angstrom": [[3.54, 1.392, 10.306], [4.858, 1.587, 7.865], [4.915, 6.778, 9.776], [4.294, 5.002, 6.943], [6.698, 3.862, 12.483], [2.576, 1.987, 11.503], [8.14, 1.116, 17.152], [9.667, 4.363, 6.347], [8.791, 8.791, 8.491], [0.722, 8.902, 12.113], [9.619, 6.216, 8.011], [8.195, 3.984, 6.968], [4.702, 0.913, 16.18], [8.882, 0.385, 5.396], [7.023, 5.058, 6.612], [7.217, 4.297, 10.992], [2.601, 3.229, 6.131], [2.814, 3.574, 11.556], [9.386, 2.864, 10.751], [2.325, 1.642, 6.232], [3.165, 5.668, 13.169], [7.65, 1.052, 6.242], [2.183, 9.495, 15.473], [9.894, 7.629, 8.747], [5.709, 3.465, 16.421], [5.708, 5.776, 7.2], [1.197, 8.036, 6.471], [10.056, 0.25, 15.109], [0.794, 8.129, 8.069], [0.125, 5.529, 6.917], [5.544, 7.814, 10.827], [8.999, 10.402, 8.496], [2.305, 1.253, 7.835], [7.147, 9.711, 12.888], [0.942, 1.291, 5.49], [7.701, 0.554, 7.794], [5.988, 5.991, 8.787], [3.509, 1.893, 8.742], [8.079, 9.967, 17.122], [6.214, 6.783, 14.165], [3.756, 4.837, 11.921], [0.524, 9.231, 5.619], [8.913, 8.571, 16.829], [4.422, 2.467, 16.44], [6.887, 2.32, 12.884], [8.339, 3.732, 8.565], [2.326, 2.297, 14.392], [3.242, 3.494, 8.752], [4.696, 9.592, 7.308], [5.389, 7.23, 6.538], [7.774, 2.646, 6.189], [4.857, 0.524, 6.607], [4.173, 8.086, 7.216], [7.01, 1.883, 10.013], [3.883, 7.493, 8.709], [3.593, 0.827, 5.623], [7.943, 3.205, 10.028], [3.654, 3.036, 15.048], [10.41, 7.476, 11.849], [1.544, 5.079, 7.577], [6.196, 0.616, 5.708], [1.098, 1.526, 11.051], [5.141, 4.295, 12.606], [9.997, 7.436, 10.306], [0.556, 6.672, 5.85], [9.364, 0.338, 10.008], [7.596, 4.528, 13.626], [10.387, 0.167, 5.976], [2.803, 8.039, 6.355], [2.924, 4.26, 7.346], [10.011, 1.403, 11.062], [10.269, 0.291, 7.586], [5.85, 3.121, 20.597], [9.257, 0.8, 21.688], [6.781, 4.47, 22.699], [6.908, 1.491, 18.214], [2.506, 6.217, 23.676], [3.974, 7.469, 16.201], [1.283, 8.116, 20.423], [2.091, 6.304, 20.067], [4.528, 7.207, 18.213], [0.847, 0.167, 16.782], [8.014, 4.22, 18.189], [9.194, 8.019, 21.736], [10.191, 0.968, 23.453], [0.586, 3.25, 19.588], [5.427, 8.973, 17.654], [6.779, 0.97, 22.706], [8.977, 2.718, 23.8], [3.836, 7.968, 23.637], [7.669, 6.223, 22.08], [1.503, 1.034, 20.768], [1.112, 7.449, 14.501], [2.506, 9.714, 23.679], [4.782, 7.954, 21.849], [7.67, 2.719, 22.081], [2.611, 2.521, 19.615], [8.975, 6.212, 23.796], [5.46, 5.523, 18.108], [8.541, 2.622, 20.23], [9.648, 1.392, 17.721], [2.792, 1.404, 13.037], [10.193, 4.469, 23.44], [3.872, 2.809, 17.932], [6.211, 3.654, 18.452], [3.832, 0.966, 23.626], [0.754, 2.71, 22.737], [2.664, 9.299, 17.737], [7.669, 9.72, 22.084], [9.185, 4.477, 21.735], [3.263, 6.292, 21.853], [8.975, 9.714, 23.806], [0.754, 6.216, 22.74], [0.753, 9.714, 22.749], [6.779, 7.97, 22.707], [1.466, 4.463, 24.513], [4.661, 4.521, 21.706], [4.647, 0.898, 21.784], [4.124, 9.559, 16.099], [9.338, 4.523, 19.654], [1.84, 7.48, 16.418], [8.041, 9.478, 20.063], [10.191, 7.968, 23.449], [9.666, 7.986, 19.754], [3.834, 4.47, 23.625], [3.896, 7.93, 19.954], [1.212, 3.329, 13.857], [10.592, 9.856, 19.224], [1.779, 1.522, 15.652], [3.967, 0.797, 19.847], [1.163, 5.429, 14.043], [5.749, 9.727, 21.107], [1.466, 0.968, 24.522], [10.202, 1.343, 19.817], [3.323, 9.717, 21.817], [4.215, 9.128, 13.914], [3.232, 4.51, 20.091], [2.505, 2.715, 23.674], [1.465, 7.963, 24.521], [10.58, 8.636, 16.854], [2.216, 9.861, 19.778], [5.688, 6.225, 21.221], [10.705, 6.045, 19.458], [3.458, 2.648, 21.793], [2.204, 8.946, 13.468], [0.62, 6.1, 12.208], [2.576, 6.576, 18.17], [8.258, 6.226, 20.197], [7.172, 0.746, 11.646], [9.844, 5.109, 14.812], [4.035, 5.684, 10.596], [8.613, 7.598, 18.038], [2.239, 5.572, 15.755], [7.853, 1.848, 15.787], [1.68, 1.141, 18.364], [9.341, 0.916, 12.46], [8.295, 6.367, 14.26], [9.187, 2.739, 14.346], [5.744, 8.207, 12.812], [6.365, 10.138, 19.038], [9.133, 9.556, 13.759], [9.041, 7.677, 12.742], [4.652, 5.368, 15.166], [8.47, 8.156, 15.333]]}, "run_times": ["melt and quench of 2 cells with the learned potential PET-MAD, 64 runs (164 atoms): 2,007 to 5,425 s each on 4 vCPUs (AMD EPYC, Intel Xeon).", "r²SCAN relaxation, 127 runs (164 atoms): 134 to 1,088 s each on 16 vCPUs (AMD EPYC, Intel Xeon).", "HSE06 single point, 4 runs (164 atoms): 428 to 749 s each on 16 vCPUs (AMD EPYC)."]}